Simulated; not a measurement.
{"formula": "In4(P2S6)3", "space_group": "P2_1/c", "property": "relaxed structure and ground state", "method": {"name": "B3LYP", "program": "dft", "in_general": "The crystal is relaxed with density functional theory in a plane-wave PAW code, using B3LYP, a hybrid functional that was fitted to molecules, with a fifth of exact exchange, with spin. DFT starts from a learned potential's guess (PET-MAD or PET-OMat) where that lies near the starting structure, and from the starting structure too where the guess goes far. A few collinear magnetic orders are tried wherever a moment survives, and the relaxation keeps the starting symmetry unless such an order lowers it. All this is at 0 K, for perfectly ordered crystals, without zero-point energy, spin–orbit coupling, a Hubbard U or long-range dispersion forces. Here r²SCAN relaxes each crystal first and searches its magnetic orders. B3LYP then relaxes it again on a coarser k-mesh, and its energy is corrected to the usual mesh by the change that r²SCAN shows between the two. In HSE06, where we tested it, that leaves an error of about 2 meV per atom in an insulator, and up to 20 in a metal. Where both functionals give a crystal no moments and a gap of over 0.15 eV, and r²SCAN shows that the coarser mesh displaces its structure, that is corrected in the same way."}, "notes": ["Its formula, as written here, counts as 2 formula units."], "caution": "Some of these results are doubtful; see the notes after them.", "values": {"volume_Å3_per_atom": 41.62, "density_g_per_cm3": 1.74, "formation_energy_eV_per_atom": -0.412, "band_gap_eV": 2.7, "least_direct_gap_eV": 2.7, "magnetic_order": "none"}, "structure": {"cell": {"a": 11.728, "b": 10.791, "c": 18.806, "beta": 101.64}, "sites": [["In", "4e", 0.0027, 0.1497, 0.3233], ["In", "4e", 0.0004, 0.1799, 0.0108], ["P", "4e", 0.0975, 0.0077, 0.8474], ["P", "4e", 0.0977, 0.5135, 0.6779], ["P", "4e", 0.0974, 0.0038, 0.5083], ["S", "4e", 0.1403, 0.5033, 0.5755], ["S", "4e", 0.1417, 0.5058, 0.91], ["S", "4e", 0.1414, 0.1711, 0.9043], ["S", "4e", 0.1485, 0.0099, 0.7509], ["S", "4e", 0.1455, 0.6546, 0.0689], ["S", "4e", 0.1493, 0.6477, 0.4059], ["S", "4e", 0.149, 0.6745, 0.7297], ["S", "4e", 0.1529, 0.1405, 0.236], ["S", "4e", 0.1499, 0.1546, 0.5713]], "relaxed_in": "B3LYP", "starting_structure": "a measured one from the Crystallography Open Database", "before_relaxation": {"space_group": "P2_1/c", "cell": {"a": 6.842, "b": 10.528, "c": 18.266, "beta": 107.67}, "sites": [["In", "4e", 0.0017, 0.1505, 0.3237], ["In", "4e", 0.0024, 0.1801, 0.012], ["P", "4e", 0.1702, 0.008, 0.8538], ["P", "4e", 0.1697, 0.5129, 0.6851], ["P", "4e", 0.1706, 0.0023, 0.5161], ["S", "4e", 0.2454, 0.5045, 0.5837], ["S", "4e", 0.2462, 0.5104, 0.918], ["S", "4e", 0.2476, 0.1735, 0.9162], ["S", "4e", 0.2523, 0.0173, 0.7567], ["S", "4e", 0.2518, 0.6574, 0.0814], ["S", "4e", 0.259, 0.6532, 0.4138], ["S", "4e", 0.2588, 0.674, 0.7457], ["S", "4e", 0.261, 0.149, 0.2445], ["S", "4e", 0.2622, 0.155, 0.5847]]}}, "measured": ["The calculation began from the structure of COD 2106499 (Diehl and Carpentier, Acta Crystallographica B 34, 1097, 1978)."], "notes_on_the_results": {"notes": ["Relaxed In₄(P₂S₆)₃ (its formula unit is taken as In₂P₃S₉): space group P2_1/c, 56 atoms in the primitive cell, 41.62 Å³ per atom, 1.74 g/cm³", "Neighbours: In1 and In2 have 6 S at 2.60 to 2.92 Å [InS₆ octahedron, uneven bonds, angles 78 to 108°]. P1, P2 and P3 have 3 S at 2.02 to 2.09 Å and 1 P at 2.24 Å. S1, S3 and S5 have 1 P at 2.07 to 2.09 Å and 2 In at 2.70 to 2.92 Å. S2, S4, S6, S7, S8 and S9 have 1 P at 2.02 to 2.03 Å and 1 In at 2.60 to 2.66 Å (P–S–In 100 to 109°). The shortest In–In distance is 3.90 Å.", "The strongest bonds, judged by their lengths, form layers.", "Formation energy: −0.412 eV per atom, from tetragonal In (space group I4/mmm), black P (space group Cmce; measured enthalpies usually start from red P or else from white P, which lies higher) and orthorhombic S₈ (space group Fddd).", "Magnetism: no moments.", "r²SCAN had relaxed the crystal to 23.64 Å³ per atom.", "Band gap (B3LYP): 2.70 eV, direct, at Γ. On this structure r²SCAN's gap is 1.84 eV, and direct."], "on_the_method": {"caveats": ["Its layers, chains or molecules are all but unbound in this functional, so its volume probably depends on where the relaxation stopped."]}}, "run_times": {"this_calculation": ["The learned potential PET-MAD, first guess at the structure, which DFT may not use (56 atoms): 12 s on 4 vCPUs (Intel Xeon).", "r²SCAN single point, 3 runs (56 atoms): from 15 s (4 k-points) to 31 s (18 k-points) on 16 vCPUs (AMD EPYC), summing to 68 s.", "r²SCAN relaxation, 2 runs (56 atoms): 40 s (36 k-points, 2 steps) and 58 s (12 k-points, 9 steps) on 16 vCPUs.", "B3LYP relaxation, 2 runs (56 atoms): 2.9 min (4 k-points, 2 steps) and 13 min (6 k-points, 20 steps) on 32 vCPUs (Intel Xeon).", "r²SCAN single point with band energies, 2 runs (56 atoms, 9 k-points): 40 s (bands at 5 k-points) and 2.2 min (bands at 22 k-points) on 16 vCPUs (Intel Xeon).", "B3LYP single point (56 atoms, 4 k-points): 43 s on 32 vCPUs (Intel Xeon).", "Together these used 11 vCPU-hours."]}}